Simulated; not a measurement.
{"formula": "BiMnSe2I", "space_group": "C2/m", "property": "altermagnetism and spin splitting", "method": {"name": "r²SCAN+rVV10", "program": "dft", "known_error": "Its classing of a given order agreed with a second analysis for all 137 antiferromagnets in our tests, so it is as sure as the calculated order and structure."}, "notes": ["These values belong to the calculated collinear order, which may well not be the real one, and another order would have others.", "The values leave out spin–orbit coupling.", "The remaining notes are on the crystal's structure and ground state.", "Without spin–orbit coupling, the gap in r²SCAN+rVV10 of a compound of Pb, Bi or Po can be far wider than the real one, as it is in PbTe and Bi₂Te₃.", "With spin–orbit coupling a gap in r²SCAN+rVV10 is usually too narrow, so it needn't be nearer the real one than the gap without.", "r²SCAN+rVV10 can choose the wrong magnetic order, or give one to a crystal that really has none."], "caution": "The crystal's structure or ground state is in some doubt; see the notes after the results.", "values": {"is_altermagnet": false, "largest_spin_moment_within_a_sphere_μB": 4.41}, "structure": {"cell": {"a": 13.342, "b": 4.101, "c": 10.008, "beta": 91.6}, "sites": [["Bi", "4i", 0.2887, 0, 0.1916], ["Mn", "2a", 0, 0, 0], ["Mn", "2c", 0, 0, 0.5], ["Se", "4i", 0.0702, 0, 0.756], ["Se", "4i", 0.3642, 0, 0.9423], ["I", "4i", 0.363, 0, 0.5702]], "relaxed_in": "r²SCAN+rVV10", "starting_structure": "a calculated one from the Materials Project"}, "ground_state": {"method": "r²SCAN+rVV10", "program": "dft", "energy_above_hull_meV_per_atom": 4, "magnetic_order": "antiferromagnetic"}, "notes_on_the_results": {"notes": ["In the calculated order, spins are opposed in all of the Mn1–Mn1 pairs at 4.10 Å and in all of the Mn2–Mn2 pairs at 4.10 Å. An element's sites are numbered as they come in the structure. The real crystal's pattern can be another.", "It isn't an altermagnet, since a translation takes one spin's atoms to the other's, which makes the two spins' bands the same at every k-point. None of the orders that were searched is one.", "The remaining notes are on the crystal's structure and ground state.", "The ground state's band edges weren't searched for again with spin–orbit coupling, so its gap with that may be too wide."]}}